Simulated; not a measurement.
{"series": "abstraction by a radical, as the reaction changes (crystal: AlN; face: (0001)-2×2 with N adatoms; cover of the other sites: H; at a surface N adatom)", "what_changes": "the reaction", "about": "These values are gathered from the members' own records, and the series may have further members that aren't given here. A pair of members is compared in the methods that have both. The methods disagree on it if two put it in opposite orders, each by more than any stated margin, and it's otherwise too close to tell if one is within that margin. Signs are counted likewise. A percentage is null where the mean size is within the margin. Agreement between methods doesn't show that they're right.", "quantities": [{"quantity": "the barrier from the lowest earlier minimum on the surface to the saddle, in eV", "methods_and_checks": ["Plane-wave PAW DFT on slabs in the DFT code, with no zero-point terms. A learned potential proposed the structures, r²SCAN+rVV10 converged them, and any other method is a single point on those. This sort of step missed our check against measurements. Against 3 measured activation energies for an H atom to take hydrogen from silicon or diamond, with zero-point terms added and the lowest of our mechanisms for each, r²SCAN+rVV10 was off by 0.15 eV on average (131% of their mean size), and too low in each. Most of that error is diamond's, as silicon has almost no barrier. RPBE has no dispersion term, so can put a state that dispersion binds, as it does a large adsorbed molecule, far too high. The methods' agreement is therefore also counted without it."], "members": [{"member": "CH₃(g) + H* → CH₄(g)", "note": "Its own record lists a doubt. It counts from the gas bound at another site.", "r²SCAN+rVV10": 1.16, "HSE06-D3(BJ)": 1.24, "rev-vdW-DF2": 0.95, "RPBE": 0.73, "ωB97M-V": 1.37}, {"member": "H(g) + H* → H₂(g)", "r²SCAN+rVV10": 0.48, "HSE06-D3(BJ)": 0.66, "rev-vdW-DF2": 0.35, "RPBE": 0.43}, {"member": "NH₂(g) + H* → NH₃(g)", "note": "The path rises with no saddle."}], "agreement": {"margin": 0.03, "all methods but RPBE": {"on_each_member's_sign": {"agree": 2, "disagree": 0}, "on_each_pair's_order": {"agree": 1, "disagree": 0}}, "all methods": {"on_each_member's_sign": {"agree": 2, "disagree": 0}, "on_each_pair's_order": {"agree": 1, "disagree": 0}}, "HSE06-D3(BJ) against r²SCAN+rVV10": {"on_each_member's_sign": {"agree": 2, "disagree": 0}, "on_each_pair's_order": {"agree": 1, "disagree": 0}, "mean_difference": 0.13, "mean_absolute_difference_as_percent_of_the_mean_size": 15.9, "mean_absolute_difference_in_changes_between_members_as_percent_of_their_mean_size": 14.7}, "rev-vdW-DF2 against r²SCAN+rVV10": {"on_each_member's_sign": {"agree": 2, "disagree": 0}, "on_each_pair's_order": {"agree": 1, "disagree": 0}, "mean_difference": -0.17, "mean_absolute_difference_as_percent_of_the_mean_size": 20.7, "mean_absolute_difference_in_changes_between_members_as_percent_of_their_mean_size": 11.8}, "RPBE against r²SCAN+rVV10": {"on_each_member's_sign": {"agree": 2, "disagree": 0}, "on_each_pair's_order": {"agree": 1, "disagree": 0}, "mean_difference": -0.24, "mean_absolute_difference_as_percent_of_the_mean_size": 29.3, "mean_absolute_difference_in_changes_between_members_as_percent_of_their_mean_size": 55.9}}}, {"quantity": "the largest rise on the whole way from the reactants to the products, any desorption included, in eV", "methods_and_checks": ["Plane-wave PAW DFT on slabs in the DFT code, with no zero-point terms. A learned potential proposed the structures, r²SCAN+rVV10 converged them, and any other method is a single point on those. This sort of step missed our check against measurements. Against 3 measured activation energies for an H atom to take hydrogen from silicon or diamond, with zero-point terms added and the lowest of our mechanisms for each, r²SCAN+rVV10 was off by 0.15 eV on average (131% of their mean size), and too low in each. Most of that error is diamond's, as silicon has almost no barrier. RPBE has no dispersion term, so can put a state that dispersion binds, as it does a large adsorbed molecule, far too high. The methods' agreement is therefore also counted without it."], "members": [{"member": "CH₃(g) + H* → CH₄(g)", "note": "Its own record lists a doubt. It counts from the gas bound at another site.", "r²SCAN+rVV10": 1.16, "HSE06-D3(BJ)": 1.24, "rev-vdW-DF2": 0.95, "RPBE": 0.73, "ωB97M-V": 1.37}, {"member": "H(g) + H* → H₂(g)", "r²SCAN+rVV10": 0.48, "HSE06-D3(BJ)": 0.66, "rev-vdW-DF2": 0.37, "RPBE": 0.46}, {"member": "NH₂(g) + H* → NH₃(g)", "note": "No saddle was found. Its own record lists a doubt. It counts from the gas bound at another site.", "r²SCAN+rVV10": 2.27, "HSE06-D3(BJ)": 2.25, "rev-vdW-DF2": 2.17, "RPBE": 1.65, "ωB97M-V": 2.17}], "agreement": {"margin": 0.03, "all methods but RPBE": {"on_each_member's_sign": {"agree": 3, "disagree": 0}, "on_each_pair's_order": {"agree": 3, "disagree": 0}}, "all methods": {"on_each_member's_sign": {"agree": 3, "disagree": 0}, "on_each_pair's_order": {"agree": 3, "disagree": 0}}, "HSE06-D3(BJ) against r²SCAN+rVV10": {"on_each_member's_sign": {"agree": 3, "disagree": 0}, "on_each_pair's_order": {"agree": 3, "disagree": 0}, "mean_difference": 0.08, "mean_absolute_difference_as_percent_of_the_mean_size": 7.2, "mean_absolute_difference_in_changes_between_members_as_percent_of_their_mean_size": 11.2}, "rev-vdW-DF2 against r²SCAN+rVV10": {"on_each_member's_sign": {"agree": 3, "disagree": 0}, "on_each_pair's_order": {"agree": 3, "disagree": 0}, "mean_difference": -0.14, "mean_absolute_difference_as_percent_of_the_mean_size": 10.7, "mean_absolute_difference_in_changes_between_members_as_percent_of_their_mean_size": 6.1}, "ωB97M-V against r²SCAN+rVV10": {"on_each_member's_sign": {"agree": 2, "disagree": 0}, "on_each_pair's_order": {"agree": 1, "disagree": 0}, "mean_difference": 0.055, "mean_absolute_difference_as_percent_of_the_mean_size": 9.0, "mean_absolute_difference_in_changes_between_members_as_percent_of_their_mean_size": 27.9}, "RPBE against r²SCAN+rVV10": {"on_each_member's_sign": {"agree": 3, "disagree": 0}, "on_each_pair's_order": {"agree": 3, "disagree": 0}, "mean_difference": -0.357, "mean_absolute_difference_as_percent_of_the_mean_size": 27.4, "mean_absolute_difference_in_changes_between_members_as_percent_of_their_mean_size": 33.5}}}, {"quantity": "the saddle's energy from the gas, in eV", "methods_and_checks": ["Plane-wave PAW DFT on slabs in the DFT code, with no zero-point terms. A learned potential proposed the structures, r²SCAN+rVV10 converged them, and any other method is a single point on those. This sort of step missed our check against measurements. Against 3 measured activation energies for an H atom to take hydrogen from silicon or diamond, with zero-point terms added and the lowest of our mechanisms for each, r²SCAN+rVV10 was off by 0.15 eV on average (131% of their mean size), and too low in each. Most of that error is diamond's, as silicon has almost no barrier. RPBE has no dispersion term, so can put a state that dispersion binds, as it does a large adsorbed molecule, far too high. The methods' agreement is therefore also counted without it."], "members": [{"member": "CH₃(g) + H* → CH₄(g)", "note": "Its own record lists a doubt.", "r²SCAN+rVV10": 0.48, "HSE06-D3(BJ)": 0.49, "rev-vdW-DF2": 0.3, "RPBE": 0.52, "ωB97M-V": 0.68}, {"member": "H(g) + H* → H₂(g)", "r²SCAN+rVV10": 0.45, "HSE06-D3(BJ)": 0.65, "rev-vdW-DF2": 0.3, "RPBE": 0.46, "ωB97M-V": 0.75}, {"member": "NH₂(g) + H* → NH₃(g)", "note": "The path rises with no saddle."}], "agreement": {"margin": 0.03, "all methods but RPBE": {"on_each_member's_sign": {"agree": 2, "disagree": 0}, "on_each_pair's_order": {"agree": 0, "disagree": 0, "too_close_to_tell": 1}}, "all methods": {"on_each_member's_sign": {"agree": 2, "disagree": 0}, "on_each_pair's_order": {"agree": 0, "disagree": 1}}, "HSE06-D3(BJ) against r²SCAN+rVV10": {"on_each_member's_sign": {"agree": 2, "disagree": 0}, "on_each_pair's_order": {"agree": 0, "disagree": 0, "too_close_to_tell": 1}, "mean_difference": 0.105, "mean_absolute_difference_as_percent_of_the_mean_size": 22.6, "mean_absolute_difference_in_changes_between_members_as_percent_of_their_mean_size": null}, "rev-vdW-DF2 against r²SCAN+rVV10": {"on_each_member's_sign": {"agree": 2, "disagree": 0}, "on_each_pair's_order": {"agree": 0, "disagree": 0, "too_close_to_tell": 1}, "mean_difference": -0.165, "mean_absolute_difference_as_percent_of_the_mean_size": 35.5, "mean_absolute_difference_in_changes_between_members_as_percent_of_their_mean_size": null}, "ωB97M-V against r²SCAN+rVV10": {"on_each_member's_sign": {"agree": 2, "disagree": 0}, "on_each_pair's_order": {"agree": 0, "disagree": 0, "too_close_to_tell": 1}, "mean_difference": 0.25, "mean_absolute_difference_as_percent_of_the_mean_size": 53.8, "mean_absolute_difference_in_changes_between_members_as_percent_of_their_mean_size": null}, "RPBE against r²SCAN+rVV10": {"on_each_member's_sign": {"agree": 2, "disagree": 0}, "on_each_pair's_order": {"agree": 0, "disagree": 0, "too_close_to_tell": 1}, "mean_difference": 0.025, "mean_absolute_difference_as_percent_of_the_mean_size": 5.4, "mean_absolute_difference_in_changes_between_members_as_percent_of_their_mean_size": null}}}, {"quantity": "the adsorption energy, in eV", "methods_and_checks": ["Plane-wave PAW DFT on slabs in the DFT code, with no zero-point terms. A learned potential proposed the structures, r²SCAN+rVV10 converged them, and any other method is a single point on those. This sort of step missed our check against measurements. Against 3 measured activation energies for an H atom to take hydrogen from silicon or diamond, with zero-point terms added and the lowest of our mechanisms for each, r²SCAN+rVV10 was off by 0.15 eV on average (131% of their mean size), and too low in each. Most of that error is diamond's, as silicon has almost no barrier. RPBE has no dispersion term, so can put a state that dispersion binds, as it does a large adsorbed molecule, far too high. The methods' agreement is therefore also counted without it."], "members": [{"member": "CH₃(g) + H* → CH₄(g)", "note": "Its own record lists a doubt. In its adsorbed state the surface is already a radical, so the gas has begun to react.", "r²SCAN+rVV10": -0.67, "HSE06-D3(BJ)": -0.75, "rev-vdW-DF2": -0.65, "RPBE": -0.22, "ωB97M-V": -0.69}, {"member": "H(g) + H* → H₂(g)", "r²SCAN+rVV10": -0.04, "HSE06-D3(BJ)": -0.01, "rev-vdW-DF2": -0.05, "RPBE": 0.03}, {"member": "NH₂(g) + H* → NH₃(g)", "note": "Its own record lists a doubt. In its adsorbed state the surface is already a radical, so the gas has begun to react.", "r²SCAN+rVV10": -1.99, "HSE06-D3(BJ)": -1.93, "rev-vdW-DF2": -2.02, "RPBE": -1.5, "ωB97M-V": -1.83}], "agreement": {"margin": 0.03, "all methods but RPBE": {"on_each_member's_sign": {"agree": 2, "disagree": 0, "too_close_to_tell": 1}, "on_each_pair's_order": {"agree": 3, "disagree": 0}}, "all methods": {"on_each_member's_sign": {"agree": 2, "disagree": 0, "too_close_to_tell": 1}, "on_each_pair's_order": {"agree": 3, "disagree": 0}}, "HSE06-D3(BJ) against r²SCAN+rVV10": {"on_each_member's_sign": {"agree": 2, "disagree": 0, "too_close_to_tell": 1}, "on_each_pair's_order": {"agree": 3, "disagree": 0}, "mean_difference": 0.00333, "mean_absolute_difference_as_percent_of_the_mean_size": 6.3, "mean_absolute_difference_in_changes_between_members_as_percent_of_their_mean_size": 7.2}, "rev-vdW-DF2 against r²SCAN+rVV10": {"on_each_member's_sign": {"agree": 3, "disagree": 0}, "on_each_pair's_order": {"agree": 3, "disagree": 0}, "mean_difference": -0.00667, "mean_absolute_difference_as_percent_of_the_mean_size": 2.2, "mean_absolute_difference_in_changes_between_members_as_percent_of_their_mean_size": 2.6}, "ωB97M-V against r²SCAN+rVV10": {"on_each_member's_sign": {"agree": 2, "disagree": 0}, "on_each_pair's_order": {"agree": 1, "disagree": 0}, "mean_difference": 0.07, "mean_absolute_difference_as_percent_of_the_mean_size": 6.8, "mean_absolute_difference_in_changes_between_members_as_percent_of_their_mean_size": 13.6}, "RPBE against r²SCAN+rVV10": {"on_each_member's_sign": {"agree": 2, "disagree": 0, "too_close_to_tell": 1}, "on_each_pair's_order": {"agree": 3, "disagree": 0}, "mean_difference": 0.337, "mean_absolute_difference_as_percent_of_the_mean_size": 37.4, "mean_absolute_difference_in_changes_between_members_as_percent_of_their_mean_size": 21.5}}}, {"quantity": "the reaction energy, in eV", "methods_and_checks": ["Plane-wave PAW DFT on slabs in the DFT code, with no zero-point terms. A learned potential proposed the structures, r²SCAN+rVV10 converged them, and any other method is a single point on those. This sort of step missed our check against measurements. Against 3 measured activation energies for an H atom to take hydrogen from silicon or diamond, with zero-point terms added and the lowest of our mechanisms for each, r²SCAN+rVV10 was off by 0.15 eV on average (131% of their mean size), and too low in each. Most of that error is diamond's, as silicon has almost no barrier. RPBE has no dispersion term, so can put a state that dispersion binds, as it does a large adsorbed molecule, far too high. The methods' agreement is therefore also counted without it."], "members": [{"member": "CH₃(g) + H* → CH₄(g)", "note": "Its own record lists a doubt.", "r²SCAN+rVV10": 0.41, "HSE06-D3(BJ)": 0.43, "rev-vdW-DF2": 0.29, "RPBE": 0.25, "ωB97M-V": 0.46}, {"member": "H(g) + H* → H₂(g)", "r²SCAN+rVV10": 0.42, "HSE06-D3(BJ)": 0.65, "rev-vdW-DF2": 0.32, "RPBE": 0.33, "ωB97M-V": 0.63}, {"member": "NH₂(g) + H* → NH₃(g)", "note": "Its own record lists a doubt.", "r²SCAN+rVV10": 0.28, "HSE06-D3(BJ)": 0.32, "rev-vdW-DF2": 0.16, "RPBE": 0.15, "ωB97M-V": 0.35}], "agreement": {"margin": 0.03, "all methods but RPBE": {"on_each_member's_sign": {"agree": 3, "disagree": 0}, "on_each_pair's_order": {"agree": 2, "disagree": 0, "too_close_to_tell": 1}}, "all methods": {"on_each_member's_sign": {"agree": 3, "disagree": 0}, "on_each_pair's_order": {"agree": 2, "disagree": 0, "too_close_to_tell": 1}}, "HSE06-D3(BJ) against r²SCAN+rVV10": {"on_each_member's_sign": {"agree": 3, "disagree": 0}, "on_each_pair's_order": {"agree": 2, "disagree": 0, "too_close_to_tell": 1}, "mean_difference": 0.0967, "mean_absolute_difference_as_percent_of_the_mean_size": 26.1, "mean_absolute_difference_in_changes_between_members_as_percent_of_their_mean_size": 150.0}, "rev-vdW-DF2 against r²SCAN+rVV10": {"on_each_member's_sign": {"agree": 3, "disagree": 0}, "on_each_pair's_order": {"agree": 2, "disagree": 0, "too_close_to_tell": 1}, "mean_difference": -0.113, "mean_absolute_difference_as_percent_of_the_mean_size": 30.6, "mean_absolute_difference_in_changes_between_members_as_percent_of_their_mean_size": 14.3}, "ωB97M-V against r²SCAN+rVV10": {"on_each_member's_sign": {"agree": 3, "disagree": 0}, "on_each_pair's_order": {"agree": 2, "disagree": 0, "too_close_to_tell": 1}, "mean_difference": 0.11, "mean_absolute_difference_as_percent_of_the_mean_size": 29.7, "mean_absolute_difference_in_changes_between_members_as_percent_of_their_mean_size": 114.3}, "RPBE against r²SCAN+rVV10": {"on_each_member's_sign": {"agree": 3, "disagree": 0}, "on_each_pair's_order": {"agree": 2, "disagree": 0, "too_close_to_tell": 1}, "mean_difference": -0.127, "mean_absolute_difference_as_percent_of_the_mean_size": 34.2, "mean_absolute_difference_in_changes_between_members_as_percent_of_their_mean_size": 50.0}}}]}